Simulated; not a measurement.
{"fragment": "CNH", "formula": "CHN", "face": "C54-TiSi₂(131)", "about": "Part of a network of reactions for the thermal atomic layer deposition of TiSi2 on itself. The slab was cut from the crystal at rev-vdW-DF2's lattice (a = 4.805, b = 8.267, c = 8.541 Å), and is 7.5 Å thick, with its lowest 50% of atoms held and Si and Ti outermost. In rev-vdW-DF2 its surface energy is 10% above that of the lowest face that was tried, (111), at chemical potentials midway between those of the film's equilibria with its two neighbouring solids. In rev-vdW-DF2's tests of this slab with Cl, CO and an adatom, a finer k-mesh than the energies' moved an energy of adsorption by up to 0.01 eV (0.8%), a wider cell (where the site was the same) by 0.008 eV (0.5%), and more held layers by 0.01 eV (0.7%), where the percentages are of those energies' mean size. By rev-vdW-DF2's static energies this ending would take up more Si even at the film's Si-poor limit, so a lone fragment here binds to a face that would probably be partly covered. The film is taken to be this form of the crystal, though it may grow in another, or be amorphous.", "method": "Plane-wave PAW DFT. rev-vdW-DF2 made the structures and vibrations, from starts that learned potentials proposed, and r²SCAN+rVV10, optB88-vdW and RPBE are single points on those structures. optB88-vdW is close kin to rev-vdW-DF2, so their agreement shows little, and RPBE has no dispersion, so it binds large fragments too weakly. A star marks what is adsorbed. Each fragment is alone in its cell on a clean face, where a film that grows is crowded and rough. Energies are electronic, with no zero-point energy unless they say so. The slab is Ti24Si48, with its lowest 36 atoms held, in a cell of 1.11 nm² by 22.5 Å, with a dipole correction. Its k-mesh is 2×2 shifted for structures and 3×3 shifted for energies, which are extrapolated from a Gaussian smearing of 0.2 eV. Each energy had a search for lower electronic states. rev-vdW-DF2's also tested for a magnet, and the other methods have spin only where it found one. Free molecules and solids were relaxed in rev-vdW-DF2 too, in cells and meshes of their own, and each method has one cutoff for them and the slab. Atoms count as bonded within 1.22 times the sum of their covalent radii plus 0.1 Å, and hollows of different stacking aren't told apart. Wavenumbers are with the slab held still, so by the reduced mass the stretch of a bond to one of its atoms is too low, by up to about half where that atom is much the lighter.", "search": "The learned potential PET-MAD relaxed 40 starts, which were made by docking it at random sites. It then tried 16 changes to the lowest. Another learned potential relaxed 96 more starts. DFT relaxed 4 of the proposed structures.", "known_errors": ["Against 9 binding energies of H, O and small molecules on Ru, Rh and Ir, derived from measurements, the mean absolute error was 0.33 eV (29% of the mean size) in rev-vdW-DF2, 0.49 (43%) in r²SCAN+rVV10, 0.33 (29%) in optB88-vdW and 0.29 (25%) in RPBE. In rev-vdW-DF2, all of them were too strong. RPBE's error is mostly that of NH₃ and two alkanes, which it binds too weakly or not at all. In rev-vdW-DF2, 7 differences between them of over 0.2 eV (0.61 on average) were 25% off, and 100% had the right sign. So rev-vdW-DF2 missed our pass mark (0.2 eV and 25%, with differences under 50% off and 85% right in sign). Trends between faces are barely tested. No measured case had a halogen, a precursor or a large ligand, or was on Mo or a compound.", "A random 75 early fragments were searched again, about three times as hard and from another seed. In rev-vdW-DF2 that found a state over 0.1 eV lower (3% of a mean formation energy) in 6 of them, by at most 0.8 eV. The larger ones among them had had about 50 to 65 starts on PET-MAD, where later ones have 112."], "formation_energy_eV": {"reaction": "CH4(g) + NH3(g) → CNH* + 3 H2(g)", "rev-vdW-DF2": 1.23, "r²SCAN+rVV10": 1.51, "optB88-vdW": 1.15, "RPBE": 2.02, "range": "0.87 eV, 59% of their mean size (0.36 eV without RPBE)", "signs": "agree"}, "in_rev-vdW-DF2": {"bonded": "C to 2 Si and 2 Ti; N to 2 Ti", "bonds_to_the_slab_Å": {"C1–Si(s)": [1.89, 1.93], "C1–Ti(s)": [2.3, 2.32], "N2–Ti(s)": [2.12, 2.21]}, "own_bonds_Å": {"C1–N2": 1.43, "N2–H3": 1.03}, "bader_charge_e": -2.13, "bader_charges_e": {"C1": -1.3, "N2": -1.19, "H3": 0.36}, "work_function_eV": {"clean": 4.38, "with_it": 4.25}, "d_band_centre_of_the_bonded_atoms_when_clean_eV": 1.04, "largest_move_of_a_slab_atom_Å": 0.49, "wavenumbers_cm-1": "273 364 395 429 580 629 1016 1176 3325", "poses_and_their_eV_above_it_on_the_structures_mesh": [["C to 1 Si and 2 Ti; N to 1 Ti", 0.0], ["C to 2 Si and 2 Ti; N to 2 Ti", 0.0], ["C to 2 Si and 1 Ti; N to 1 Si and 1 Ti", 0.26], ["C to 2 Si and 1 Ti; N to 1 Ti", 0.38]], "structure_Å": "C1 0.00 0.00 0.55; N2 0.94 0.91 1.15; H3 1.25 0.65 2.09; Si(s) -0.32 0.91 -1.07; Ti(s) 2.06 -0.10 -0.46; Ti(s) -2.20 -0.45 -0.04; Si(s) 0.27 -1.91 0.38; Ti(s) 1.25 2.65 -0.01"}, "run_times": ["a search for a fragment's poses with the learned potential PET-MAD (75 atoms): 247 s on 16 vCPUs (Intel Xeon).", "relaxations with a learned potential, and not DFT (75 atoms): 10 s on one shared H100.", "rev-vdW-DF2 relaxation of a slab, 5 runs (72 to 75 atoms): 31 to 142 s each on 16 vCPUs (AMD EPYC, Intel Xeon).", "rev-vdW-DF2 single point on a slab, with a search for lower electronic states, 4 runs (72 to 75 atoms): 17 to 561 s each on 16 vCPUs (AMD EPYC, Intel Xeon).", "r²SCAN+rVV10 single point on a slab, with a search for lower electronic states, 2 runs (72 to 75 atoms): 97 to 202 s each on 16 vCPUs (AMD EPYC, Intel Xeon).", "optB88-vdW single point on a slab, with a search for lower electronic states, 2 runs (72 to 75 atoms): 41 to 51 s each on 16 vCPUs (AMD EPYC, Intel Xeon).", "RPBE single point on a slab, with a search for lower electronic states, 2 runs (72 to 75 atoms): 38 to 47 s each on 16 vCPUs (Intel Xeon).", "rev-vdW-DF2 force constants of an adsorbate by finite differences in the DFT code (75 atoms): 1,319 s on 16 vCPUs (Intel Xeon)."]}